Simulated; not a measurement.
{"formula": "NaSr2SbBr8", "space_group": "P2/m", "property": "band gap", "method": {"name": "HSE06, without phonons or spin–orbit coupling, but for the values that name the coupling", "program": "dft", "known_error": "In our tests on 31 oxides and halides of Zn, Cd, Ga, In, Ge, Sn or Sb, HSE06's gap was nearly always narrower than the measured one, by 0.55 eV on average."}, "notes": ["The change that spin–orbit coupling makes to the gap is from HSE06 made self-consistent with it.", "Coordinates of k are in the reciprocal axes of the conventional cell."], "structure": {"cell": {"a": 6.63, "b": 8.956, "c": 6.949, "beta": 90.74}, "sites": [["Na", "1a", 0, 0, 0], ["Sr", "2l", 0.5, 0.2442, 0.5], ["Sb", "1b", 0, 0.5, 0], ["Br", "2m", 0.2478, 0, 0.3382], ["Br", "2n", 0.2353, 0.5, 0.3441], ["Br", "4o", 0.2385, 0.267, 0.8582]], "relaxed_in": "r²SCAN+rVV10", "starting_structure": "a calculated one from the Alexandria database"}, "values": {"band_gap_eV": 3.32, "gap_type": "direct", "valence_top_at": "zone-boundary point k = (0.5, 0.5, 0)", "conduction_bottom_at": "zone-boundary point k = (0.5, 0.5, 0)", "least_direct_gap_eV": 3.32, "band_gap_with_spin_orbit_eV": 3.18, "gap_type_with_spin_orbit": "indirect, but nearly direct", "least_direct_gap_with_spin_orbit_eV": 3.19}, "ground_state": {"method": "r²SCAN+rVV10", "program": "dft", "energy_above_hull_meV_per_atom": 61, "band_gap_eV": 2.85, "band_gap_with_spin_orbit_eV": 2.72, "magnetic_order": "none"}, "run_times": {"this_property": ["HSE06 single point with band energies, 2 runs (12 atoms): 14 s (8 k-points, bands at 1 k-point) and 24 s (24 k-points, bands at 7 k-points) on 16 vCPUs (Intel Xeon).", "HSE06+SOC single point with band energies (12 atoms, 8 k-points, bands at 1 k-point): 50 s on 16 vCPUs (Intel Xeon).", "Together these used 23 vCPU-minutes."]}}